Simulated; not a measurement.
{"material": "amorphous Si₃₈Al₂₇Mg₂₅Zr₁₀ oxide", "family": "silicate glasses and oxynitrides", "design": {"base": "Si", "second": "Zr", "second_percent": 10, "third": "Al", "third_percent": 27, "fourth": "Mg", "fourth_percent": 25, "nitrogen": 0}, "nominal_atomic_percent": {"Al": 10.33, "Mg": 9.56, "O": 61.76, "Si": 14.53, "Zr": 3.82}, "method": "One cell of this glass, which learned potentials quenched from the melt and DFT then relaxed. One cell's values scatter about the glass's. Springs kept the hot anions from pairing. So fast a quench leaves more disorder than a real glass has, and the composition may really crystallise or unmix. VASP then calculated the cells in r²SCAN+rVV10 at one k-point, without spin. A cell counts as relaxed if no force is over 0.15 eV/Å. A learned potential proposes how the ions follow a strain or a field, and directions in which it slides are pinned. That can leave one cell's modulus a fifth too high. The moduli are Voigt's averages, an upper bound. Neighbours are counted within 1.32 times the cation's usual distance to its three nearest anions, and their means are over the cations. The mean bond length averages each kind of bond's median. The formation energy is from the elements' crystals and molecules, whose runs had their own cutoff and k-meshes, with no correction. The electrons' responses are plain r²SCAN's. The spectrum is of independent electrons on a finer mesh, with the empty bands raised by HSE06's shift. Tauc's line is fitted where α is 30,000 to 200,000 per cm, and no gap is given where it ends well below the cells' lowest transitions. The index is at 633 nm, from ε∞ in a finite field, with that spectrum's dispersion.", "check_against_measurements": {"summary": "Against measurements on dense films and bulk glasses of oxides and oxynitrides, this method's mean error, and its root-mean-square error in a change, were: density 1% low and 5% (45 cases); Young's modulus 18% low and 21% (29 cases); index 1% high and 3% (34 cases); dielectric constant κ 3% low and 37% (76 cases); Tauc gap 13% low and 23% (31 cases, and 1 with no value). Over amorphous materials of all sorts, they were 1% high and 2% for 50 bond lengths, and 1% high and 13% for 53 coordination numbers. No formation energy or thermal conductivity was compared.", "properties": {"density": {"bar": "met", "least_change_taken_as_resolved": "12%"}, "Young's modulus": {"bar": "missed, with an error in a change of 21% (23% among films), against a bar of 11% and 64% for predicting no change", "least_change_taken_as_resolved": "26%"}, "refractive index": {"bar": "missed, with an error in a change of 4.1% among films, against a bar of 3.5% and 19% for predicting no change", "least_change_taken_as_resolved": "7%"}, "dielectric constant κ": {"bar": "missed, with an error in a change of 37% (45% among films), against a bar of 15% and 90% for predicting no change", "least_change_taken_as_resolved": "57%"}, "Tauc gap": {"bar": "missed, with an error in a change of 23%, against a bar of 9% and 39% for predicting no change", "least_change_taken_as_resolved": "26%"}, "mean bond length": {"bar": "missed, with an error in a change of 2.7% among films, against a bar of 2% and 22% for predicting no change", "least_change_taken_as_resolved": "4%"}, "mean coordination number": {"bar": "missed, with an error in a change of 13% (15% among films), against a bar of 10% and 69% for predicting no change", "least_change_taken_as_resolved": "17%"}}}, "atoms_in_the_cell": {"Al": 10, "Mg": 9, "O": 60, "Si": 14, "Zr": 4}, "density_g_per_cm3": 3.175, "youngs_modulus_gpa": 96.656, "mean_coordination": 4.757, "mean_bond_length_angstrom": 1.873, "formation_energy_ev_per_atom": -3.127, "bulk_modulus_gpa": 85.227, "shear_modulus_gpa": 36.864, "failures": [], "structure_from_the_learned_potential": {"cubic_cell_side_angstrom": 10.498, "positions_angstrom": {"Al": [[4.26, 0.914, 0.591], [4.427, 8.714, 3.314], [0.125, 2.411, 2.545], [6.062, 2.024, 2.303], [2.887, 1.052, 2.938], [5.125, 4.29, 4.275], [3.179, 1.945, 5.693], [8.248, 8.702, 6.525], [1.118, 3.862, 8.642], [2.413, 4.096, 3.719]], "Mg": [[8.341, 7.98, 3.607], [7.443, 4.777, 1.486], [9.317, 1.442, 7.819], [5.059, 10.497, 7.205], [5.861, 9.052, 1.073], [0.688, 7.541, 8.326], [4.159, 5.494, 8.489], [9.299, 9.219, 0.47], [6.966, 6.84, 9.509]], "O": [[4.606, 7.493, 2.012], [1.547, 2.038, 6.21], [7.368, 5.222, 7.304], [9.469, 9.269, 2.442], [5.361, 3.873, 8.106], [4.098, 4.969, 2.973], [0.501, 10.19, 10.283], [3.41, 0.723, 4.544], [0.537, 5.375, 9.35], [7.096, 2.846, 1.055], [6.21, 9.105, 3.211], [8.46, 0.286, 9.897], [3.947, 8.852, 7.459], [7.371, 8.649, 10.387], [1.584, 7.827, 1.765], [8.237, 9.588, 4.867], [5.852, 10.211, 5.597], [0.133, 5.714, 1.28], [7.341, 8.168, 8.005], [2.478, 1.064, 0.192], [0.716, 3.968, 4.607], [4.787, 2.029, 9.769], [0.581, 2.132, 8.926], [8.367, 5.552, 10.3], [2.972, 5.758, 0.833], [0.017, 2.132, 0.859], [9.952, 8.172, 6.836], [9.829, 1.218, 3.587], [6.205, 0.039, 8.756], [3.846, 8.116, 4.8], [4.278, 1.949, 2.095], [9.267, 3.558, 2.832], [8.479, 4.782, 4.985], [8.487, 10.198, 7.561], [0.507, 9.616, 4.741], [3.633, 3.521, 4.942], [1.761, 7.869, 6.357], [7.01, 1.092, 3.585], [4.031, 1.708, 7.266], [6.749, 2.906, 6.013], [8.294, 6.251, 2.658], [5.993, 0.541, 1.031], [10.294, 7.186, 4.439], [10.016, 7.621, 9.95], [3.67, 6.29, 6.878], [6.393, 3.464, 3.395], [1.877, 2.626, 2.848], [1.626, 5.584, 3.134], [7.773, 2.751, 8.433], [4.905, 7.13, 9.296], [2.323, 8.086, 9.396], [7.748, 7.277, 5.503], [3.686, 9.946, 2.15], [5.71, 5.442, 0.8], [2.931, 3.792, 8.741], [4.151, 9.544, 10.193], [0.475, 4.263, 7.119], [9.479, 2.389, 6.046], [5.877, 5.528, 5.164], [1.311, 0.068, 2.45]], "Si": [[7.555, 9.595, 8.877], [6.887, 3.661, 7.418], [10.45, 10.216, 3.328], [1.66, 6.238, 1.664], [3.901, 8.359, 9.054], [6.797, 10.157, 4.365], [0.87, 1.296, 10.32], [4.446, 5.897, 1.641], [3.402, 7.708, 6.267], [4.173, 2.766, 8.483], [9.889, 6.046, 10.305], [7.351, 5.755, 5.714], [0.439, 3.157, 5.981], [0.4, 8.212, 5.521]], "Zr": [[9.879, 5.441, 3.498], [8.152, 2.689, 4.452], [7.003, 1.634, 10.025], [2.164, 9.357, 0.711]]}}, "structure_relaxed_by_dft": {"cubic_cell_side_angstrom": 10.489, "positions_angstrom": {"Al": [[4.256, 0.905, 0.583], [4.409, 8.698, 3.308], [0.127, 2.418, 2.546], [6.051, 2.015, 2.309], [2.89, 1.046, 2.933], [5.114, 4.287, 4.276], [3.182, 1.934, 5.687], [8.227, 8.709, 6.507], [1.117, 3.856, 8.629], [2.411, 4.085, 3.713]], "Mg": [[8.338, 7.973, 3.59], [7.442, 4.773, 1.482], [9.292, 1.444, 7.817], [5.06, 0.003, 7.207], [5.862, 9.041, 1.075], [0.692, 7.562, 8.313], [4.136, 5.492, 8.525], [9.284, 9.212, 0.457], [6.969, 6.838, 9.475]], "O": [[4.603, 7.475, 2.007], [1.547, 2.019, 6.195], [7.366, 5.226, 7.297], [9.467, 9.258, 2.43], [5.353, 3.882, 8.102], [4.09, 4.954, 2.968], [0.498, 10.186, 10.273], [3.42, 0.71, 4.539], [0.532, 5.357, 9.341], [7.102, 2.836, 1.076], [6.193, 9.097, 3.206], [8.463, 0.286, 9.875], [3.949, 8.85, 7.457], [7.366, 8.641, 10.369], [1.599, 7.818, 1.783], [8.249, 9.583, 4.84], [5.879, 10.17, 5.617], [0.129, 5.723, 1.274], [7.314, 8.165, 7.981], [2.476, 1.068, 0.187], [0.706, 3.947, 4.586], [4.793, 2.036, 9.769], [0.573, 2.128, 8.905], [8.355, 5.55, 10.286], [2.968, 5.744, 0.819], [0.021, 2.145, 0.858], [9.932, 8.177, 6.832], [9.814, 1.223, 3.584], [6.187, 0.044, 8.764], [3.839, 8.09, 4.797], [4.274, 1.936, 2.092], [9.254, 3.563, 2.823], [8.471, 4.783, 4.978], [8.454, 10.205, 7.532], [0.518, 9.613, 4.734], [3.627, 3.513, 4.941], [1.761, 7.881, 6.37], [6.994, 1.089, 3.588], [4.033, 1.709, 7.261], [6.741, 2.907, 6.011], [8.29, 6.248, 2.649], [5.993, 0.535, 1.035], [10.294, 7.181, 4.44], [10.012, 7.62, 9.935], [3.653, 6.281, 6.905], [6.382, 3.457, 3.403], [1.881, 2.615, 2.844], [1.627, 5.569, 3.129], [7.763, 2.754, 8.435], [4.906, 7.127, 9.306], [2.32, 8.07, 9.394], [7.744, 7.281, 5.487], [3.679, 9.93, 2.144], [5.702, 5.408, 0.79], [2.925, 3.781, 8.744], [4.143, 9.543, 10.19], [0.493, 4.263, 7.099], [9.464, 2.386, 6.046], [5.866, 5.531, 5.156], [1.31, 0.074, 2.443]], "Si": [[7.538, 9.588, 8.859], [6.878, 3.665, 7.42], [10.439, 10.211, 3.324], [1.66, 6.23, 1.659], [3.899, 8.352, 9.054], [6.796, 10.141, 4.36], [0.871, 1.303, 10.304], [4.442, 5.878, 1.632], [3.403, 7.699, 6.274], [4.175, 2.766, 8.48], [9.879, 6.042, 10.287], [7.343, 5.759, 5.705], [0.44, 3.144, 5.971], [0.403, 8.214, 5.524]], "Zr": [[9.878, 5.439, 3.493], [8.144, 2.69, 4.448], [7.004, 1.634, 10.032], [2.152, 9.347, 0.712]]}}, "run_times": ["melt and quench on the learned potential PET-MAD-S 1.6 (with VASP's single points, to correct its pressure), 6 runs (97 to 102 atoms): 3,013 to 6,127 s each on 4 vCPUs (AMD EPYC, Intel Xeon).", "r²SCAN+rVV10 relaxation in VASP, 6 runs (97 to 102 atoms): 266 to 375 s each on 16 vCPUs (AMD EPYC, Intel Xeon).", "r²SCAN response to a field in VASP, 4 runs (97 to 102 atoms): 890 to 1,208 s each on 16 vCPUs (AMD EPYC, Intel Xeon).", "r²SCAN+rVV10 force constants in VASP, 4 runs (97 to 102 atoms): 561 to 685 s each on 16 vCPUs (AMD EPYC).", "r²SCAN+rVV10 elastic constants in VASP, 6 runs (97 to 102 atoms): 545 to 1,034 s each on 16 vCPUs (AMD EPYC, Intel Xeon).", "HSE06 levels in VASP, 4 runs (97 to 102 atoms): 90 to 153 s each on 16 vCPUs (AMD EPYC, Intel Xeon).", "r²SCAN optical spectrum in VASP, 4 runs (97 to 102 atoms): 332 to 514 s each on 16 vCPUs (AMD EPYC, Intel Xeon)."]}